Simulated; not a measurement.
{"subject": "a clean grain boundary", "material": "W (bcc)", "boundary": "Σ11 (554)/(-1-18)[1-10] asymmetric tilt boundary", "method": "Plane-wave PAW DFT in our DFT code, at 0 K, without vibrations or spin–orbit coupling. The cell is a periodic bicrystal of 66 atoms, with two equivalent boundaries about 13 Å apart. r²SCAN relaxed its atoms (to 0.01 eV/Å, from a shaken start in place of the program's test for saddles) and its third vector, with the other two held at r²SCAN's bulk lattice. The boundary's energy is the bicrystal's excess over the perfect crystal, on the same k-points in the plane. The work of separation is the energy to part one boundary into two faces in the same repeat, so it has no plastic work and no larger reconstruction. The faces are as the cut leaves them, and may keep part of the boundary. r²SCAN relaxed the faces on a coarser mesh, and their energy is on the bicrystal's. The values in PBEsol and RPBE are single points on r²SCAN's structures, scaled evenly to each method's own bulk volume. The bicrystal's mesh has 80 k-points, a Gaussian smearing of 0.15 eV is extrapolated to none, and the smooth cutoff's middle is 450 eV in r²SCAN, 450 eV in PBEsol and 450 eV in RPBE. The search for lower electronic states was on for these energies.", "search": "Potentials only proposed the structures. 1,218 trials, many with annealing, varied the grains' slide and the boundary's number of atoms, in repeats of up to 2 coincidence cells. Most ran on the learned potential NEP89, and the learned potential PET-MAD ranked the best. The first two searches, which were independent, ended on the same energy. r²SCAN relaxed 4 candidates, and this is the lowest that ended soundly, or the simplest within 0.003 J/m² plus 0.7% of it. The cut is the weakest that the potential found among 41 flat and wavy ones, with the two weakest compared in r²SCAN.", "lab_check": "This sort missed its lab check, of clean boundaries in metals. The median of three of our higher-energy boundaries stood for a polycrystal. The energies were measured hot, and ours are at 0 K. Works of separation are unchecked.", "our_tests": "These are of samples from all our crystals. Of 62 boundaries searched again, about three times as long and from other seeds, 4 fell by 3 to 5% in energy and no other by over 1%. In 30, grains 1.7 times as thick changed the energy by 1.3% on average (at most 6.5%), and the excess volume by 0.03 Å (10% of its mean). Relaxing 13 again, with no symmetry and the program's own tolerances and test for saddles, left 12 within 0.5%, while one grain of the other transformed. On six, VASP's r²SCAN was within 3% of our DFT code's in the work of separation, and in the energy within 4%, or 0.003 J/m² for a twin of 0.02.", "geometry": {"disorientation_deg": 50.5, "lower_grain's_directions": {"x": "[1-10]", "y": "[22-5]"}, "r²SCAN_lattice_constants_A": [3.169, 3.169, 3.169], "in_series": ["the misorientation of the (113) twin, on other planes through [1-10], at 35.3° (the plane's inclination to (113))"]}, "boundary_energy_J_m2": {"r²SCAN": 2.837, "PBEsol": 2.721, "RPBE": 2.527}, "work_of_separation_J_m2": {"r²SCAN": 5.28, "PBEsol": 5.47, "RPBE": 4.58}, "agreement": "The methods agree on the sign of the boundary's energy, and span 11% of r²SCAN's value. The methods agree on the sign of the work of separation, and span 17% of r²SCAN's value.", "r²SCAN_plain_faces": {"about": "r²SCAN relaxed the perfect crystal's slab, 14 Å thick or more and in its smallest repeat, at the flat cut on this plane that the potential found weakest. Where the grains' planes differ, it's the mean of their two slabs. The work to those faces is the work of that cleaving less the boundary's energy.", "work_of_cleaving_the_perfect_crystal_J_m2": 8.12, "work_of_separation_to_those_faces_J_m2": 5.29}, "r²SCAN_form": {"about": "A bond joins atoms within 3.83 Å. An atom is disturbed if its nearest shells, of twelve or more atoms, lie, as a root mean square, over a tenth of the shortest bond from their places in either grain. A hole's radius is the distance from its middle to the nearest nucleus. Counts are for one boundary.", "excess_volume_A3_per_A2": 0.34, "repeat_in_coincidence_cells": 1, "repeat's_area_A2": 40.8, "the_boundary's_plane_is": "no mirror or glide plane", "disturbed_atoms_per_nm2": 31.9, "net_bonds_missing_per_nm2": 12.3, "bonds_cut_in_separation_per_nm2": 53.9, "shortest_distances_A": {"bicrystal": {"W–W": 2.44}, "bulk": {"W–W": 2.74}}, "roomiest_hole's_radius_A": {"bicrystal": 2.21, "bulk": 1.77}}, "r²SCAN_sites": {"about": "The 12 most disturbed of the boundary's unlike sites, and then the bulk's.", "columns": ["element", "height_over_the_boundary_A", "in_each_repeat", "bonds", "shortest_bond_A", "mean_bond_A", "voronoi_volume_A3", "bader_charge_e"], "rows": [["W", 0.35, 1, 12, 2.55, 2.9, 16.8, -0.05], ["W", -0.69, 1, 12, 2.44, 2.91, 16.2, -0.2], ["W", -0.88, 1, 12, 2.64, 2.87, 16.4, -0.08], ["W", 1.61, 1, 13, 2.44, 2.95, 16.1, -0.07], ["W", -1.03, 1, 15, 2.7, 3.11, 19.1, 0.17], ["W", 0.65, 1, 13, 2.68, 2.98, 17.4, 0.04], ["W", -2.18, 1, 12, 2.55, 2.87, 16.1, -0.15], ["W", 0.68, 1, 16, 2.84, 3.14, 19.3, 0.22], ["W", -1.71, 1, 13, 2.61, 2.92, 16.0, -0.15], ["W", 1.83, 1, 13, 2.68, 2.92, 16.6, 0.0], ["W", -2.79, 1, 14, 2.7, 3.0, 17.4, 0.08], ["W", 2.43, 1, 14, 2.66, 2.99, 16.9, 0.01], ["W", "bulk", null, 14, 2.74, 2.93, 15.9, 0.0]]}, "r²SCAN_other_forms": [{"repeat_in_coincidence_cells": 1, "boundary_energy_J_m2": 2.871, "excess_volume_A3_per_A2": 0.33}, {"repeat_in_coincidence_cells": 2, "boundary_energy_J_m2": 2.955, "excess_volume_A3_per_A2": 0.34}], "r²SCAN_structure": {"about": "The relaxed bicrystal, in Cartesian Å. One boundary lies at z = 13.21, and the other at about -1.", "cell": [[4.482, 0.0, 0.0], [-2.241, 9.102, 0.0], [2.241, -3.813, 26.418]], "atoms": ["W 0.00 3.18 0.27", "W 2.24 7.05 0.74", "W 2.24 1.78 0.99", "W 0.00 5.65 1.35", "W 0.00 0.41 1.83", "W 2.24 4.26 2.20", "W 0.00 8.14 2.55", "W 0.00 2.90 2.97", "W 2.24 6.75 3.36", "W 2.24 1.51 3.73", "W 0.00 5.38 4.12", "W 4.48 0.14 4.52", "W 2.24 3.99 4.91", "W 0.00 7.86 5.30", "W 0.00 2.62 5.69", "W 2.24 6.48 6.08", "W 2.24 1.24 6.47", "W 0.00 5.11 6.86", "W 4.48 -0.14 7.25", "W 2.24 3.72 7.65", "W 0.00 7.59 8.04", "W 0.00 2.35 8.41", "W 2.24 6.20 8.80", "W 2.24 0.96 9.22", "W 0.00 4.84 9.57", "W 4.48 -0.41 9.94", "W 2.24 3.46 10.42", "W 0.00 7.32 10.78", "W 4.48 2.05 11.03", "W 2.24 5.93 11.50", "W 2.24 0.70 12.18", "W 0.00 4.66 12.33", "W 4.48 -0.77 12.52", "W 4.48 2.32 13.56", "W 2.24 4.56 13.86", "W 0.00 7.03 13.89", "W 4.48 0.07 14.82", "W 2.24 2.16 15.04", "W 0.00 4.43 15.37", "W 2.24 6.64 15.64", "W 2.24 -0.27 16.23", "W 4.48 1.98 16.64", "W 2.24 4.17 16.94", "W 0.00 6.37 17.27", "W 4.48 -0.56 17.78", "W 2.24 1.68 18.14", "W 0.00 3.90 18.49", "W 2.24 6.10 18.86", "W 2.24 -0.82 19.33", "W 4.48 1.39 19.70", "W 2.24 3.61 20.05", "W 0.00 5.85 20.41", "W 4.48 -1.08 20.92", "W 2.24 1.12 21.24", "W 4.48 3.31 21.55", "W 2.24 5.56 21.96", "W 2.24 -1.35 22.55", "W 4.48 0.85 22.82", "W 2.24 3.13 23.15", "W 0.00 5.22 23.37", "W 4.48 -1.74 24.30", "W 2.24 0.73 24.33", "W 4.48 2.97 24.63", "W 2.24 -3.04 25.67", "W 4.48 0.63 25.86", "W 2.24 4.58 26.01"]}, "run_times": ["search for the boundary's low forms, on the learned potential NEP89 (in LAMMPS) and the learned potential PET-MAD, 2 runs: 289 to 310 s each on 16 vCPUs (AMD EPYC, Intel Xeon).", "r²SCAN relaxation of the bulk, in our DFT code (1 atoms): 18 s on 16 vCPUs (AMD EPYC).", "r²SCAN relaxation of one form of the boundary, with single points of it and of the perfect crystal, in our DFT code, 3 runs (66 to 67 atoms): 246 to 317 s each on 16 vCPUs (AMD EPYC).", "r²SCAN relaxation of one form of the boundary, with single points of it and of the perfect crystal, in our DFT code (132 atoms): 333 s on 32 vCPUs (AMD EPYC).", "r²SCAN single points of the bicrystal and the perfect crystal, in our DFT code, 2 runs (66 atoms): 1,364 to 2,452 s each on 16 vCPUs (AMD EPYC, Intel Xeon).", "search for the weakest cut, on the learned potential PET-MAD (66 atoms): 35 s on 16 vCPUs (AMD EPYC).", "r²SCAN relaxation and single point of the cleaved cell, in our DFT code, 4 runs (36 to 66 atoms): 670 to 2,397 s each on 16 vCPUs (Intel Xeon).", "PBEsol relaxation of the bulk, in our DFT code (1 atoms): 13 s on 16 vCPUs (AMD EPYC).", "PBEsol single points of the bicrystal and the perfect crystal, in our DFT code (66 atoms): 1,945 s on 16 vCPUs (Intel Xeon).", "PBEsol single point of the cleaved cell, in our DFT code (66 atoms): 660 s on 16 vCPUs (Intel Xeon).", "RPBE relaxation of the bulk, in our DFT code (1 atoms): 14 s on 16 vCPUs (AMD EPYC).", "RPBE single points of the bicrystal and the perfect crystal, in our DFT code (66 atoms): 754 s on 16 vCPUs (AMD EPYC).", "RPBE single point of the cleaved cell, in our DFT code (66 atoms): 2,224 s on 16 vCPUs (Intel Xeon).", "r²SCAN single points of the bicrystal and the perfect crystal, in our DFT code (132 atoms): 1,162 s on 32 vCPUs (AMD EPYC).", "search for the perfect crystal's weakest flat cut, on the learned potential PET-MAD (36 atoms): 24 s on 8 vCPUs (AMD EPYC)."]}